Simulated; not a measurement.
{"formula": "Na2ScInS4", "space_group": "P2/m", "property": "band gap", "method": {"name": "HSE06, without phonons or spin–orbit coupling, but for the values that name the coupling", "program": "dft", "known_error": "In our tests on 150 semiconductors to which it gave 1 to 4 eV, HSE06 missed the measured gap by 0.3 eV on average, and was up to about 1 eV too narrow in ionic ones."}, "notes": ["Coordinates of k are in the reciprocal axes of the conventional cell."], "values": {"band_gap_eV": 2.33, "gap_type": "indirect", "valence_top_at": "zone-boundary point k = (0.5, 0, 0)", "conduction_bottom_at": "zone-boundary point k = (0.5, 0.5, −0.5)", "least_direct_gap_eV": 2.67, "least_direct_gap_at": "zone-boundary point k = (0.5, 0.5, −0.5)", "band_gap_with_spin_orbit_eV": 2.32}, "structure": {"cell": {"a": 6.59, "b": 3.785, "c": 6.973, "beta": 108.65}, "sites": [["Na", "1a", 0, 0, 0], ["Na", "1e", 0.5, 0.5, 0], ["Sc", "1f", 0, 0.5, 0.5], ["In", "1g", 0.5, 0, 0.5], ["S", "2m", 0.2337, 0, 0.7195], ["S", "2n", 0.2586, 0.5, 0.2809]], "relaxed_in": "r²SCAN", "starting_structure": "a calculated one from the Alexandria database"}, "ground_state": {"method": "r²SCAN", "program": "dft", "energy_above_hull_meV_per_atom": 18, "band_gap_eV": 1.79, "magnetic_order": "none"}, "notes_on_the_results": {"notes": ["The gap with spin–orbit coupling is HSE06's, less the 0.01 eV that the coupling takes from the gap in r²SCAN on this structure."]}, "run_times": {"this_property": ["HSE06 single point with band energies (8 atoms, 54 k-points, bands at 6 k-points): 13 s on 16 vCPUs (Intel Xeon).", "r²SCAN+SOC single point with band energies (8 atoms, 54 k-points, with a search for the band edges over many further k-points): 8 s on 16 vCPUs (Intel Xeon).", "Together these used 5.6 vCPU-minutes.", "Of these, the runs added for a study of the band edges with spin–orbit coupling (methods run: r²SCAN+SOC) used 2.1 vCPU-minutes.", "A calculation may also rest on runs that weren't added for it."]}}